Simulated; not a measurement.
{"formula": "YVSbO6", "space_group": "Cc", "property": "Bader charges", "method": {"name": "r²SCAN+U (U = 1 eV on V), with Bader's analysis of the density", "program": "our DFT code", "known_error": "In our tests on over 100 crystals, our DFT code's and VASP's mean charges of an element differed by 0.01 e in the median, and by about 0.3 e at most, in perchlorates, where our DFT code's match a calculation with all the electrons."}, "notes": ["A Bader charge is not an oxidation state: in a salt it's usually smaller, and in an alloy it also counts how the atoms share the space.", "Our own script averages the atoms' charges, and gives any maximum of the density on a bond between two like atoms of a non-metal or metalloid to those atoms.", "The values leave out spin–orbit coupling.", "The remaining notes are on the crystal's structure and ground state.", "r²SCAN+U can choose the wrong magnetic order, or give one to a crystal that really has none.", "A U can give moments to a compound with one d electron that really has none, as it does the metal SrVO₃, and VO₂, whose ions really pair.", "With a U, an order of the d orbitals can distort a crystal far more than it really does."], "caution": "The crystal's structure or ground state is in some doubt; see the notes after the results.", "values": {"mean_charges_e": {"Y": 2.35, "V": 2.24, "Sb": 3.06, "O": -1.28}, "mean_basin_volumes_Å3": {"Y": 12.9, "V": 6.8, "Sb": 8.8, "O": 13.8}}, "structure": {"cell": {"a": 5.175, "b": 8.843, "c": 9.722, "beta": 90.5}, "sites": [["Y", "4a", 0, 0.0026, 0], ["V", "4a", 0.0013, 0.3305, 0.2498], ["Sb", "4a", 0.4924, 0.1678, 0.2502], ["O", "4a", 0.1281, 0.4928, 0.3582], ["O", "4a", 0.1721, 0.1825, 0.3616], ["O", "4a", 0.1729, 0.1799, 0.8613], ["O", "4a", 0.3052, 0.322, 0.1392], ["O", "4a", 0.3187, 0.3134, 0.6423], ["O", "4a", 0.3525, 0.0019, 0.1381]], "relaxed_in": "r²SCAN+U (U = 1 eV on V)", "starting_structure": "a calculated one from the Alexandria database"}, "ground_state": {"method": "r²SCAN+U", "program": "our DFT code", "energy_above_hull_meV_per_atom": 66, "magnetic_order": "ferromagnetic", "kind_of_order_is_decided_in_this_method": false}, "notes_on_the_results": {"notes": ["The remaining notes are on the crystal's structure and ground state.", "The crystal's relaxation began in space group P-31c with 18 atoms in the primitive cell, and didn't keep that symmetry.", "The magnetic order is undecided, since the lowest states are too close to rank with confidence."]}, "run_times": {"this_property": ["Our DFT code, r²SCAN+U single point with Bader charges (18 atoms, 196 k-points, spin-polarised): 60 s on 16 vCPUs (AMD EPYC)."]}}